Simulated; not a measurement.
{"formula": "Na2CrMoO4", "space_group": "P2/m", "property": "band gap", "method": {"name": "HSE06, without phonons or spin–orbit coupling", "program": "dft", "known_error": "In our tests on 44 magnetic insulators of 3d metals, HSE06 missed the measured gap, mostly an edge of absorption, by 0.7 eV on average, and was usually too wide."}, "notes": ["Whether the gap is direct is judged in the zone of the magnetic cell, which is twice as large as the crystal's primitive cell and folds its bands.", "Excitations within a partly filled d shell can absorb light far below this gap.", "An atomic sphere holds only a third to three quarters of a 4d or 5d ion's spin.", "The remaining notes are on the crystal's structure and ground state.", "The gap in r²SCAN+U may be too narrow, but a U on Mo or W can also open a gap in a crystal that is really a metal.", "r²SCAN+U can choose the wrong magnetic order, or give one to a crystal that really has none."], "caution": "Some of these results are doubtful; see the notes after them.", "structure": {"cell": {"a": 5.397, "b": 3.039, "c": 5.622, "beta": 108.11}, "sites": [["Na", "1a", 0, 0, 0], ["Na", "1e", 0.5, 0.5, 0], ["Cr", "1f", 0, 0.5, 0.5], ["Mo", "1g", 0.5, 0, 0.5], ["O", "2m", 0.2213, 0, 0.7004], ["O", "2n", 0.2457, 0.5, 0.2908]], "relaxed_in": "r²SCAN+U (U = 1 eV on Cr and 2.7 eV on Mo)", "starting_structure": "a calculated one from the Alexandria database"}, "values": {"band_gap_eV": 3.0, "gap_type": "indirect", "least_direct_gap_eV": 3.07, "sizes_of_the_largest_moments_within_atomic_spheres_μB": {"Cr": 2.5, "Mo": 1.64}}, "ground_state": {"method": "r²SCAN+U", "program": "dft", "energy_above_hull_meV_per_atom": 13, "band_gap_eV": 2.73, "magnetic_order": "antiferromagnetic"}, "notes_on_the_results": {"notes": ["HSE06 can hold up moments and open a false gap in a compound of a 4d or 5d metal that is really a metal, as many ruthenates and molybdates are.", "The remaining notes are on the crystal's structure and ground state.", "In its magnetic order, a distortion shifts atoms by up to 0.03 Å, which is averaged out in the structure that is given.", "A U works against bonds between atoms of Mo or W, and favours moments in their place. In this crystal, atoms of Mo or W have moments, and their polyhedra share edges or faces. Not all such neighbours really bond. But if these do, their moments, their couplings and the gap may be false, and a form with shorter bonds may be more stable. An oxide may also seem much more stable than it is: of 36 with such moments, the U lowered the energy above the hull in 28, and by over 100 meV per atom in 11."]}, "run_times": {"this_property": ["HSE06 single point with band energies (16 atoms, 48 k-points, bands at 8 k-points, spin-polarised): 39 s on 16 vCPUs (AMD EPYC).", "PBEsol+U single point (16 atoms, 24 k-points, spin-polarised): 15 s on 4 vCPUs (Intel Xeon).", "HSE06 single point (16 atoms, 48 k-points, spin-polarised): 80 s on 16 vCPUs (Intel Xeon).", "Together these used 33 vCPU-minutes."]}}